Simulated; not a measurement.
{"formula": "CaH2", "space_group": "Pnma", "property": "point defect", "of": {"defect": "interstitial Cu"}, "method": {"name": "DD-RSH-CAM supercell at one k-point, with the atoms held where r²SCAN left them after a search in PBEsol, and corrected for its size", "program": "VASP 6.6.1, with our DFT code for the band gap and the permittivities, and pydefect 0.10.1 for the correction", "known_error": "Only four levels of V to Ni in semiconductors were checked, which were 0.5 eV from measured ones on average and up to 1.2."}, "notes": ["Charges from +3 to −1 were calculated, in a supercell of 72 atoms whose images lie 9.6 Å apart. There, at one mean-value k-point, away from Γ, VASP relaxed 15 defect structures with PBEsol, and then, with r²SCAN, the best at each charge that the defect held. A relaxation stops, often at its first step in the second functional, once it is predicted to gain under 4 meV more in the first or 8 meV in the second, and that gain is counted. One that runs out of steps may have up to 50 meV left. The size correction (after Kumagai and Oba) uses a static permittivity of 10.5 to 11.1 by axis.", "Each charge's spin was chosen at a k-point that splits degenerate levels, and in PBEsol unless another came close there, so a higher one may be the true one. Only its likeliest places were calculated, so a lower one may have been missed. Only the nearest neighbours are listed, so longer bonds may be left out.", "The remaining notes are on the crystal's structure and ground state.", "The gap in r²SCAN is typically 20 to 30% too narrow, by our tests."], "caution": "Some of these results are doubtful; see the notes after them.", "values": {"host_band_gap_eV": 5.02, "stable_charges": [3, 2, 1, -1], "transition_levels": [{"charges": "+3/+2", "above_valence_band_eV": 0.24, "below_conduction_band_eV": 4.78}, {"charges": "+2/+1", "above_valence_band_eV": 1.4, "below_conduction_band_eV": 3.62}, {"charges": "+1/-1", "above_valence_band_eV": 4.24, "below_conduction_band_eV": 0.79}]}, "structure": {"cell": {"a": 5.888, "b": 3.555, "c": 6.759}, "sites": [["Ca", "4c", 0.2392, 0.25, 0.1111], ["H", "4c", 0.3557, 0.25, 0.4278], ["H", "4c", 0.4737, 0.25, 0.8238]], "relaxed_in": "r²SCAN", "starting_structure": "a measured one from the Crystallography Open Database"}, "ground_state": {"method": "r²SCAN", "program": "our DFT code", "energy_above_hull_meV_per_atom": 0, "magnetic_order": "none"}, "notes_on_the_results": {"notes": ["VASP then ran DD-RSH-CAM on five of the defect's structures and on the perfect cell, with the atoms held. Those are the states that were stable in r²SCAN or might become so, with any other spin that lay lowest in PBEsol but that neither of the two could hold, and the hybrid hasn't tested any other charge. The valence-band top is the perfect cell's highest level, moved by r²SCAN's step from its k-point to the true top, and the gap of 5.0 eV is DD-RSH-CAM's by our DFT code. DD-RSH-CAM's share of exact exchange falls from 100% at short range to 24% at long range, which is the inverse of the crystal's electronic permittivity, and is half way between at 0.4 Å.", "As the Fermi level rises through the gap, the defect's charge goes from +3 to +2, then +1, then −1. (+3/+2) lies 0.24 eV above the valence-band top and 4.78 eV below the conduction-band bottom. (+2/+1) lies 1.40 eV above the valence-band top and 3.62 eV below the conduction-band bottom. (+1/−1) lies 4.24 eV above the valence-band top and 0.79 eV below the conduction-band bottom. It takes more than one electron at once (negative U), and there the charge 0 lies 0.24 eV higher.", "Counting from the valence-band top, the study from r²SCAN's energies, in HSE06's gap of 4.1 eV, has (+3/+2) at 0.30 eV; (+2/+1) at 0.83 eV; (+1/−1) at 3.52 eV. That puts (+3/+2) 3.75 eV, (+2/+1) 3.22 eV and (+1/−1) 0.53 eV below HSE06's conduction-band bottom.", "At a charge of +1, it has 4 H at 1.61 to 1.64 Å. At a charge of +2, with one unpaired electron and 77% of the atoms' spin on one Cu, it has 5 H at 1.59 to 1.66 Å. At a charge of −1, it has 3 H at 1.75 to 1.92 Å, and one H atom has moved 1.6 Å off its site. At a charge of +3, it has 5 H at 1.52 to 1.61 Å.", "Where Cu has a partly filled d or f shell, its levels are less sure, since its structures and spins come from semilocal functionals, and a hybrid too can misplace such a shell. That near the valence-band top, and at so high a charge, (+3/+2) may not lie in the gap at all, given the error of the correction for the cell's size.", "In the study in r²SCAN, the last hole at a charge of +3 is bound hardly more deeply, if at all, than one that traps itself in the perfect crystal, which gains 0.31 eV with its self-interaction avoided. So it may belong or pass to the host, and that charge may not be stable.", "The remaining notes are on the crystal's structure and ground state.", "Only estimates put some other structures of this formula higher, so one may still be lower. They rest partly on a stored DFT result in VASP's r²SCAN, shifted by a fit to the scale of our DFT code's r²SCAN, and partly on a structure that a learned potential relaxed, and DFT didn't."]}, "run_times": {"this_property": ["Our DFT code, r²SCAN DFPT permittivity and Born charges with their ground state (12 atoms, 60 k-points, further k-points of its own for the field's response): 8 s on 16 vCPUs (AMD EPYC).", "Our DFT code, RPA@r²SCAN dielectric matrix at one q-point with its ground state (12 atoms, 4 k-points, 1,270 empty bands, 150 eV screening cutoff): 17 s on 16 vCPUs (AMD EPYC).", "Our DFT code, DD-RSH-CAM single point (12 atoms, 54 k-points): 16 s on 16 vCPUs (AMD EPYC).", "Our DFT code, DD-RSH-CAM's screened stand-in single point with band energies (12 atoms, 54 k-points, bands at 5 k-points): 43 s on 16 vCPUs (AMD EPYC).", "Our DFT code, r²SCAN single point (12 atoms, 60 k-points): 5 s on 4 vCPUs (AMD EPYC).", "Our DFT code, HSE06 single point with band energies (12 atoms, 54 k-points, bands at 5 k-points): 27 s on 16 vCPUs (AMD EPYC).", "Our DFT code, r²SCAN single point with band energies (12 atoms, 160 k-points, bands at 4 k-points): 8 s on 4 vCPUs (AMD EPYC).", "Our DFT code, r²SCAN DFPT Γ-point phonons, permittivity and Born charges with their ground state (12 atoms, 60 k-points, further k-points of its own for the field's response): 12 s on 16 vCPUs (AMD EPYC).", "pydefect, finite-size charge corrections, 21 runs: 2 to 4 s each on 4 vCPUs (AMD EPYC), summing to 55 s.", "Its runs, timed or not, include those on the perfect crystal, and the semilocal search for the defect's structures."]}}